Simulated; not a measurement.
{"material": "amorphous SiO₂/largely crystalline HfO₂ with an oxide layer of 75% Lu and 25% W", "family": "dipole layers between amorphous silica and largely crystalline hafnia", "design": {"dopant": "W", "codopant": "Lu", "share": 75}, "added_cations_1e14_per_cm2": {"Lu": 5.44, "W": 1.81}, "method": "Learned potentials made this structure. NEP89 quenched the two films, and PET-MAD relaxed them, and then, with every mass set to 25 u, melted the middle of the stack at 5000 K, held it at 3200 K for 4.5 ps, cooled it to 1400 K in 9 ps and then to 100 K, and relaxed it. r²SCAN at 500 eV (PAW, Γ point, dipole correction) then relaxed it for up to 12 steps, towards 0.12 eV/Å. Atoms tagged 0 stayed where the potentials put them, and those tagged 2 moved as one body. The undoped stacks' and crystalline oxides' values were calculated beforehand in the DFT code, with the same PAW files. A threshold shift is the vacuum step of a blank, which is the same stack with a layer of HfO₂, less this stack's.", "check_against_measurements": "This method missed its check: for six elements, differences between mean shifts were 0.32 V off, where 0.25 was allowed and predicting no change gives 0.44. That supports a large change's direction, and not its size. The other quantities are unchecked. No measured shift was compared for Lu. No measured shift was compared for W.", "limits": "There is no silicon channel, gate metal or fixed charge, and the layer was put at the interface by hand. The potentials have no explicit long-range electrostatics. PET-MAD's energies favour large dipoles more than r²SCAN's do, so it probably exaggerates differences between layers. The slab's free faces can set its gap. The melt's height is fixed by an assumed volume for each oxide, which the added thickness mostly repeats.", "note": "This is one small glass. Its step scatters from glass to glass by 0.6 to 1.2 V, depending on the layer, so only the mean of many is a prediction. A state's shares are as the DFT code divides it among the atoms, and another division would give other shares.", "zero_of_the_shifts": "The blank only adds HfO₂ to HfO₂, which should shift nothing, yet its vacuum step lies 0.26 ± 0.05 V from that of the stack with no layer, for an unknown cause. So the zero of these shifts is unsure by about that much, and those from the blank were mostly more negative than the measured ones. This layer's mean shift is negative from the blank and positive from the stack with no layer, so the calculation doesn't show which way it moves a threshold.", "threshold_shift_of_all_cells_V": {"mean": -0.104, "standard_error": 0.07, "cells": 127, "mean_from_the_stack_with_no_layer": 0.164}, "r2SCAN": {"vacuum_step_hafnia_less_silica_eV": -0.332, "slab_gap_eV": 3.328, "highest_filled_state_shares": {"Si": 0.0, "O": 0.87, "Hf": 0.02, "W": 0.0, "Lu": 0.1}, "lowest_empty_state_shares": {"Si": 0.01, "O": 0.39, "Hf": 0.02, "W": 0.56, "Lu": 0.02}, "threshold_shift_V": -1.196, "largest_force_left_eV_per_angstrom": 0.114, "dopants": {"Lu": {"effective_coordination_number": 5.7, "oxygen_bond_angstrom": 2.22, "share_of_its_oxygens_on_Si": 0.23, "share_of_its_oxygens_on_Hf": 0.65}, "W": {"effective_coordination_number": 4.42, "oxygen_bond_angstrom": 1.825, "share_of_its_oxygens_on_Si": 0.4, "share_of_its_oxygens_on_Hf": 0.2}}, "Si_O_Si_bridges": 44, "oxygens_on_one_Si": 8, "O_O_bonds": 0}, "structure_from_the_learned_potentials": {"cell_angstrom": [10.5, 10.5, 30.0], "elements": "Si O O O O O O O O O Si O Si O O Si Si Si O O O O Si O O O O O Si O O Si O O O Si Si O O O O O O O O Si O Si O O Si Si Si O Si Si Si Si O O Si O O Si O O O Si O O Si O O O Hf Hf Hf O O Hf Hf O O O O Hf O O O Hf O O Hf O O O Hf O O Hf Hf Hf O Hf O O O O Hf O Hf O O O Hf Hf O O O O Hf O Hf O Hf O O O O Hf O O O O O O O Hf O O O O Hf Hf O O O O O O O W O O O O Lu O Lu Lu Lu O Lu O W O Lu", "tags": "10111111100010110000100100100100111111000100100010111111100011001100011121121111111122221112121212122121122122222111212221212212122211211121122211111111111111111111111", "positions_angstrom": [[6.263, 4.258, 12.109], [1.604, 3.578, 8.866], [8.826, 1.705, 9.861], [0.102, 3.089, 11.011], [6.376, 5.567, 13.074], [8.357, 9.641, 10.032], [6.76, 0.746, 12.277], [5.978, 4.806, 10.582], [5.109, 9.608, 11.157], [5.848, 6.997, 9.229], [1.526, 3.075, 7.333], [8.261, 9.441, 5.602], [7.823, 1.734, 13.041], [1.726, 1.472, 7.267], [0.896, 9.542, 16.899], [9.177, 8.336, 10.497], [8.939, 3.014, 6.248], [4.393, 4.19, 7.275], [9.164, 0.213, 7.725], [5.529, 4.785, 6.216], [4.333, 1.404, 10.29], [5.599, 0.946, 6.43], [9.341, 0.075, 6.107], [10.048, 5.598, 13.1], [7.541, 5.536, 7.786], [2.897, 3.779, 6.669], [4.929, 3.336, 12.342], [0.413, 10.182, 5.845], [8.28, 0.438, 9.045], [1.668, 7.342, 12.315], [4.138, 5.215, 8.508], [7.196, 8.347, 6.234], [1.63, 5.206, 10.917], [5.457, 9.546, 13.878], [0.53, 0.508, 10.379], [9.967, 1.617, 10.985], [1.221, 9.684, 9.694], [3.772, 8.446, 17.107], [1.435, 9.415, 8.085], [3.192, 10.084, 6.197], [8.231, 4.339, 5.544], [9.308, 1.309, 12.436], [5.116, 2.912, 7.971], [6.744, 0.899, 8.76], [8.467, 6.99, 9.934], [7.1, 5.345, 6.226], [7.702, 2.66, 7.271], [7.386, 6.855, 8.73], [2.711, 9.691, 10.309], [7.171, 6.848, 5.546], [1.494, 3.663, 10.48], [4.932, 5.812, 9.81], [3.998, 2.183, 11.677], [7.497, 3.254, 12.429], [4.193, 10.297, 9.996], [6.174, 5.888, 14.682], [5.408, 10.42, 12.545], [1.708, 10.411, 6.829], [7.702, 8.119, 7.763], [9.097, 1.572, 5.456], [3.413, 4.933, 14.65], [3.216, 5.462, 13.138], [4.488, 10.1, 8.426], [6.295, 1.896, 7.568], [0.24, 8.443, 10.079], [4.16, 1.014, 12.824], [5.653, 8.899, 6.252], [4.717, 10.113, 6.817], [10.487, 3.394, 6.759], [2.585, 2.857, 11.365], [2.633, 6.105, 11.794], [3.873, 6.484, 10.839], [4.665, 5.939, 24.544], [1.013, 5.942, 20.82], [4.923, 6.036, 19.444], [6.104, 9.442, 23.017], [10.248, 2.47, 19.028], [8.78, 5.981, 20.564], [0.979, 7.753, 18.871], [7.624, 0.726, 20.333], [2.23, 7.604, 20.466], [3.557, 2.455, 17.322], [6.325, 2.431, 20.791], [2.834, 3.454, 14.919], [2.224, 5.941, 24.493], [0.854, 2.441, 23.012], [9.916, 9.44, 24.544], [4.989, 0.692, 22.726], [3.987, 7.928, 19.61], [5.123, 2.565, 18.708], [6.273, 9.393, 20.72], [10.238, 7.691, 22.729], [5.104, 9.378, 18.676], [4.99, 7.69, 22.73], [5.427, 7.305, 15.114], [10.24, 4.192, 22.728], [9.95, 9.468, 18.33], [2.224, 2.441, 24.485], [1.039, 4.142, 19.047], [8.77, 4.189, 24.121], [6.107, 2.44, 23.022], [7.69, 4.16, 20.369], [9.916, 5.94, 24.543], [7.714, 7.713, 20.332], [6.179, 0.702, 18.834], [4.989, 4.189, 22.729], [2.265, 0.688, 22.53], [0.512, 5.814, 17.15], [0.855, 5.941, 23.018], [2.224, 9.444, 24.49], [3.517, 4.188, 24.118], [7.474, 2.443, 24.5], [7.517, 4.186, 22.537], [8.835, 2.384, 20.591], [2.489, 4.185, 20.428], [10.257, 5.893, 19.021], [7.517, 0.696, 22.537], [1.083, 2.43, 20.868], [7.516, 7.69, 22.536], [4.664, 9.44, 24.541], [3.518, 0.689, 24.115], [8.924, 7.496, 18.488], [6.104, 5.939, 23.019], [6.13, 4.322, 18.994], [3.518, 7.689, 24.119], [7.474, 9.444, 24.49], [6.327, 7.521, 18.68], [2.267, 4.192, 22.531], [3.49, 0.095, 18.915], [8.769, 7.69, 24.12], [9.918, 2.439, 24.541], [10.238, 0.69, 22.726], [8.833, 9.465, 20.211], [3.531, 4.788, 18.62], [4.665, 2.438, 24.544], [3.579, 2.469, 20.188], [1.519, 9.432, 20.969], [2.292, 0.774, 20.44], [7.474, 5.942, 24.492], [8.823, 0.954, 18.439], [6.313, 6.016, 20.917], [2.267, 7.69, 22.535], [0.854, 9.441, 23.016], [8.77, 0.69, 24.12], [0.698, 2.374, 17.155], [6.034, 9.49, 16.761], [7.62, 1.552, 14.619], [3.573, 5.853, 20.912], [0.095, 7.681, 14.806], [6.079, 2.368, 16.889], [9.019, 4.17, 18.778], [0.0, 7.228, 13.127], [2.89, 8.414, 14.69], [3.832, 0.266, 15.658], [9.235, 8.196, 12.144], [5.033, 4.7, 15.008], [2.104, 0.737, 17.183], [7.496, 5.976, 15.55], [1.959, 4.148, 17.042], [1.62, 7.552, 16.544], [7.488, 0.754, 16.673], [0.829, 0.6, 19.06], [4.608, 2.288, 15.424], [2.768, 5.862, 15.766], [4.371, 8.963, 15.404], [8.698, 9.427, 16.77], [7.482, 7.703, 16.807]]}, "structure_after_r2SCAN": {"cell_angstrom": [10.5, 10.5, 30.0], "elements": "Si O O O O O O O O O Si O Si O O Si Si Si O O O O Si O O O O O Si O O Si O O O Si Si O O O O O O O O Si O Si O O Si Si Si O Si Si Si Si O O Si O O Si O O O Si O O Si O O O Hf Hf Hf O O Hf Hf O O O O Hf O O O Hf O O Hf O O O Hf O O Hf Hf Hf O Hf O O O O Hf O Hf O O O Hf Hf O O O O Hf O Hf O Hf O O O O Hf O O O O O O O Hf O O O O Hf Hf O O O O O O O W O O O O Lu O Lu Lu Lu O Lu O W O Lu", "tags": "10111111100010110000100100100100111111000100100010111111100011001100011121121111111122221112121212122121122122222111212221212212122211211121122211111111111111111111111", "positions_angstrom": [[6.298, 4.172, 11.988], [1.604, 3.578, 8.866], [8.858, 1.709, 9.828], [0.127, 3.061, 11.019], [6.411, 5.483, 12.93], [8.354, 9.633, 10.017], [6.772, 0.669, 12.112], [5.981, 4.74, 10.478], [5.104, 9.512, 11.106], [5.848, 6.997, 9.229], [1.526, 3.075, 7.333], [8.261, 9.441, 5.602], [7.805, 1.655, 12.915], [1.726, 1.472, 7.267], [0.88, 9.31, 16.688], [9.159, 8.326, 10.494], [8.939, 3.014, 6.248], [4.393, 4.19, 7.275], [9.164, 0.213, 7.725], [5.529, 4.785, 6.216], [4.303, 1.33, 10.27], [5.599, 0.946, 6.43], [9.341, 0.075, 6.107], [10.07, 5.508, 12.926], [7.541, 5.536, 7.786], [2.897, 3.779, 6.669], [4.976, 3.255, 12.256], [0.413, 10.182, 5.845], [8.28, 0.438, 9.045], [1.688, 7.3, 12.255], [4.138, 5.215, 8.508], [7.196, 8.347, 6.234], [1.672, 5.176, 10.867], [5.543, 9.428, 13.782], [0.544, 0.486, 10.353], [9.988, 1.595, 10.962], [1.213, 9.647, 9.693], [3.765, 8.211, 16.925], [1.435, 9.415, 8.085], [3.192, 10.084, 6.197], [8.231, 4.339, 5.544], [9.316, 1.239, 12.389], [5.116, 2.912, 7.971], [6.744, 0.899, 8.76], [8.469, 6.972, 9.922], [7.1, 5.345, 6.226], [7.702, 2.66, 7.271], [7.386, 6.855, 8.73], [2.699, 9.617, 10.309], [7.171, 6.848, 5.546], [1.517, 3.629, 10.484], [4.942, 5.803, 9.792], [4.009, 2.115, 11.654], [7.534, 3.17, 12.281], [4.172, 10.228, 9.991], [6.215, 5.712, 14.547], [5.45, 10.327, 12.478], [1.708, 10.411, 6.829], [7.702, 8.119, 7.763], [9.097, 1.572, 5.456], [3.464, 4.756, 14.506], [3.28, 5.375, 13.032], [4.488, 10.1, 8.426], [6.295, 1.896, 7.568], [0.221, 8.414, 10.062], [4.216, 0.943, 12.8], [5.653, 8.899, 6.252], [4.717, 10.113, 6.817], [10.487, 3.394, 6.759], [2.6, 2.804, 11.357], [2.667, 6.079, 11.747], [3.896, 6.5, 10.805], [4.595, 5.673, 24.3], [0.954, 5.683, 20.568], [4.843, 5.79, 19.222], [6.034, 9.176, 22.773], [10.198, 2.219, 18.801], [8.731, 5.718, 20.327], [0.942, 7.498, 18.619], [7.61, 0.468, 20.121], [2.168, 7.349, 20.233], [3.52, 2.248, 17.107], [6.261, 2.165, 20.557], [2.876, 3.268, 14.675], [2.154, 5.675, 24.248], [0.784, 2.176, 22.768], [9.846, 9.175, 24.299], [4.919, 0.426, 22.482], [3.931, 7.695, 19.425], [5.09, 2.255, 18.531], [6.208, 9.118, 20.489], [10.168, 7.426, 22.485], [5.087, 9.13, 18.526], [4.92, 7.424, 22.486], [5.513, 7.139, 14.974], [10.17, 3.926, 22.484], [9.924, 9.226, 18.094], [2.154, 2.176, 24.241], [0.956, 3.886, 18.802], [8.7, 3.924, 23.877], [6.037, 2.175, 22.778], [7.612, 3.912, 20.131], [9.846, 5.675, 24.299], [7.665, 7.442, 20.106], [6.177, 0.436, 18.64], [4.92, 3.924, 22.485], [2.195, 0.423, 22.286], [0.452, 5.573, 16.904], [0.785, 5.676, 22.773], [2.154, 9.179, 24.246], [3.447, 3.923, 23.874], [7.405, 2.178, 24.255], [7.448, 3.921, 22.292], [8.776, 2.136, 20.361], [2.414, 3.956, 20.187], [10.194, 5.626, 18.774], [7.447, 0.43, 22.293], [1.015, 2.175, 20.627], [7.446, 7.425, 22.292], [4.595, 9.174, 24.297], [3.448, 0.423, 23.871], [8.881, 7.264, 18.277], [6.034, 5.674, 22.775], [6.014, 4.05, 18.793], [3.449, 7.424, 23.875], [7.404, 9.178, 24.246], [6.269, 7.263, 18.461], [2.197, 3.927, 22.287], [3.484, -0.121, 18.711], [8.699, 7.424, 23.876], [9.848, 2.174, 24.297], [10.168, 0.424, 22.481], [8.778, 9.21, 19.989], [3.385, 4.649, 18.386], [4.595, 2.172, 24.3], [3.498, 2.248, 19.946], [1.454, 9.174, 20.718], [2.233, 0.53, 20.213], [7.405, 5.676, 24.248], [8.806, 0.692, 18.216], [6.268, 5.752, 20.674], [2.197, 7.425, 22.291], [0.784, 9.175, 22.772], [8.7, 0.425, 23.876], [0.654, 2.114, 16.922], [6.006, 9.281, 16.594], [7.517, 1.447, 14.47], [3.531, 5.594, 20.714], [0.077, 7.527, 14.712], [6.049, 2.112, 16.728], [8.941, 3.912, 18.543], [0.007, 7.14, 13.023], [2.944, 8.183, 14.493], [3.802, 0.046, 15.48], [9.213, 8.166, 12.128], [5.079, 4.527, 14.857], [2.08, 0.511, 16.967], [7.55, 5.73, 15.39], [1.904, 3.905, 16.81], [1.621, 7.313, 16.401], [7.462, 0.514, 16.486], [0.794, 0.352, 18.831], [4.616, 2.072, 15.233], [2.792, 5.646, 15.63], [4.388, 8.77, 15.257], [8.679, 9.191, 16.529], [7.445, 7.48, 16.606]]}, "run_times": ["melt and quench of 2 cells with the learned potential PET-MAD, 64 runs (167 atoms): 3,317 to 6,830 s each on 4 vCPUs (AMD EPYC).", "r²SCAN relaxation, 128 runs (167 atoms): 148 to 882 s each on 16 vCPUs (AMD EPYC, Intel Xeon).", "HSE06 single point, 4 runs (167 atoms): 535 to 853 s each on 16 vCPUs (AMD EPYC, Intel Xeon)."]}